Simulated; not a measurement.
{"formula": "AgHg2BS4", "space_group": "Pmn2_1", "property": "second-order optical susceptibility", "method": {"name": "r²SCAN perturbation theory to third order, for the electrons at low frequency with the ions held", "program": "The DFT code, with our own scripts for the figures over directions", "known_error": "In our tests on CdTe, ZnGeP₂, GaAs and ZnO, whose gaps in r²SCAN are under 1.5 eV, the largest entries were 1.2, 1.2, 1.35 and 3.2 times those measured with infrared light (ZnO's by Zu et al., arXiv:2304.14532), and a smaller entry was far rougher."}, "notes": ["The response has local fields but no excitons, and keeps r²SCAN's own gap, which is about 1.0 eV on its k-mesh, though a mesh can miss the band edges.", "d is half of χ⁽²⁾, in Voigt's notation with x, y and z along a, b and c. Symmetry, and Kleinman's at low frequency, gives the entries that aren't listed, and all change sign in the inverted crystal.", "A powder's d is Kurtz and Perry's root mean square over orientations, which ignores phase matching. The largest d is a size, without its sign.", "The tests that give the known error had no compound of Hg.", "The values leave out spin–orbit coupling.", "The remaining notes are on the crystal's structure and ground state.", "r²SCAN puts Cu's and Ag's filled d levels too high, so such a compound's gap is typically 0.6 to 1.1 eV too narrow, and can close."], "structure": {"cell": {"a": 7.796, "b": 6.621, "c": 6.456}, "sites": [["Ag", "2a", 0, 0.148, 0], ["Hg", "4b", 0.2432, 0.2992, 0.4694], ["B", "2a", 0, 0.8108, 0.4944], ["S", "2a", 0, 0.0816, 0.6084], ["S", "2a", 0, 0.8099, 0.1947], ["S", "4b", 0.2088, 0.6784, 0.5848]], "relaxed_in": "r²SCAN", "starting_structure": "a calculated one from the Alexandria database"}, "values": {"powder_d_pm_per_V": 28.8, "largest_d_with_pump_and_harmonic_polarised_alike_pm_per_V": 62.8, "light_polarised_for_that_d": "along c", "d_pm_per_V": {"d33": -62.8, "d32": 22.8, "d31": 20.5}, "refractive_indices_for_light_polarised": {"along a": 2.783, "along b": 2.795, "along c": 2.929}, "miller_ratio_pm_per_V": 0.082}, "ground_state": {"method": "r²SCAN", "program": "dft", "energy_above_hull_meV_per_atom": 29, "magnetic_order": "none"}, "notes_on_the_results": {"notes": ["Miller's ratio is the powder's d over the cube of the mean linear susceptibility. The run bounds its own numerical error at 0.03 pm/V in an entry of d."]}, "run_times": {"this_property": ["r²SCAN DFPT Raman tensors and χ⁽²⁾ with their ground state (16 atoms, 48 k-points, 504-point k-mesh for the density and further k-points of its own for the field's response): 16 min on 16 vCPUs (Intel Xeon)."]}}